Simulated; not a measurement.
{"formula": "Ca4MgNi3Si8O24", "space_group": "C2", "property": "dielectric response", "method": {"name": "r²SCAN+U (U = 2.4 eV on Ni) finite displacements for the vibrations and the Born charges, by forces and Berry phases, and HSE06 perturbation theory for the electronic permittivity, at 0 K, in its magnetic order", "program": "dft", "known_error": "In our tests of this method on magnetic insulators in which HSE06 gave a value, most of them with a U, the electronic permittivity was typically 5% from the measured one (12 crystals, whose mean errors reached 10%), and the static one typically 7% (15, many measured at room temperature, whose mean errors reached 21%)."}, "notes": ["Perturbation theory here doesn't take r²SCAN with spin, so the electronic permittivity is HSE06's, on the same structure.", "But for a few atoms, the crystal's cell is nearly 2 copies of a smaller one. The smaller cell's bands and phonon branches are folded into this one's zone, so a gap may be direct, or a state or mode lie at Γ, only by that folding.", "The indices and the reflectance, at normal incidence, hold well below the gap and above the vibrations, and the polarisability is by Clausius and Mossotti's relation. A single permittivity is a mean over directions, and the single index and the reflectance follow from the mean electronic permittivity. The principal indices are listed lowest first, and the birefringence is their spread.", "Tensors have x along a and y in the plane of a and b, and a Born tensor is that of the atom at its site's listed position, with a row for each direction of the field. An element's sites are numbered in the structure's order.", "The listed frequencies are harmonic, at Γ and transverse, with each degenerate set given once. Stability away from Γ wasn't calculated.", "The static permittivity is for a cell that keeps its shape, so it leaves out any part from a piezoelectric strain.", "The remaining notes are on the crystal's structure and ground state.", "In our tests on oxides of divalent Mn or Ni, the gap in r²SCAN with a U was mostly too narrow, by up to 1.8 eV.", "r²SCAN+U can choose the wrong magnetic order, or give one to a crystal that really has none."], "values": {"static_permittivity": 8.17, "electronic_permittivity": 2.98, "ionic_permittivity": 5.19, "refractive_index": 1.73, "principal_refractive_indices": [1.708, 1.723, 1.745], "birefringence": 0.037, "reflectance_below_the_gap": 0.071, "electronic_polarisability_Å3_per_formula_unit": 41.5, "static_permittivity_tensor": [[9.42, 0, -0.64], [0, 7.41, 0], [-0.64, 0, 7.69]], "electronic_permittivity_tensor": [[2.96, 0, 0.06], [0, 2.97, 0], [0.06, 0, 3.01]], "born_charges_e": [{"site": "Ca1", "mean": 2.46, "tensor": [[2.36, 0, 0.12], [0, 2.4, 0], [0.1, 0, 2.63]]}, {"site": "Ca2", "mean": 2.45, "tensor": [[2.34, 0, 0.13], [0, 2.46, 0], [0.11, 0, 2.54]]}, {"site": "Ca3", "mean": 2.46, "tensor": [[2.37, 0, 0.16], [0, 2.45, -0.05], [0.14, -0.06, 2.56]]}, {"site": "Mg", "mean": 2.15, "tensor": [[2.13, 0, 0.01], [0, 2.18, 0], [-0.02, 0, 2.14]]}, {"site": "Ni1", "mean": 2.1, "tensor": [[2.12, 0, 0.07], [0, 2.18, 0], [0.04, 0, 1.99]]}, {"site": "Ni2", "mean": 2.1, "tensor": [[2.14, 0.01, 0.1], [0.01, 2.18, 0.04], [0.06, 0.04, 1.99]]}, {"site": "Si1", "mean": 3.26, "tensor": [[3.17, 0.28, 0.05], [0.04, 3.19, 0.15], [-0.09, 0.09, 3.41]]}, {"site": "Si2", "mean": 3.29, "tensor": [[3.24, 0.29, 0.07], [0.03, 3.2, 0.18], [0.13, 0.07, 3.42]]}, {"site": "Si3", "mean": 3.27, "tensor": [[3.26, -0.28, 0.05], [-0.03, 3.19, -0.17], [0.11, -0.05, 3.36]]}, {"site": "Si4", "mean": 3.24, "tensor": [[3.12, -0.18, -0.03], [0.13, 3.1, -0.06], [0.17, -0.08, 3.51]]}, {"site": "O1", "mean": -1.83, "tensor": [[-2.19, 0.17, -0.24], [0.11, -1.61, -0.03], [-0.28, -0.02, -1.68]]}, {"site": "O2", "mean": -1.81, "tensor": [[-2.19, -0.17, -0.23], [-0.11, -1.59, 0.04], [-0.26, 0.03, -1.66]]}, {"site": "O3", "mean": -1.81, "tensor": [[-2.11, -0.02, -0.25], [0.12, -1.5, 0.02], [-0.34, -0.04, -1.81]]}, {"site": "O4", "mean": -1.82, "tensor": [[-2.24, 0.17, -0.15], [0.11, -1.7, -0.03], [-0.09, -0.02, -1.53]]}, {"site": "O5", "mean": -1.82, "tensor": [[-1.63, 0.35, -0.16], [0.33, -1.98, 0.12], [-0.21, 0.1, -1.85]]}, {"site": "O6", "mean": -1.82, "tensor": [[-1.7, 0.54, -0.19], [0.49, -2.09, 0.15], [-0.16, 0.03, -1.68]]}, {"site": "O7", "mean": -1.83, "tensor": [[-1.69, -0.54, -0.19], [-0.48, -2.09, -0.16], [-0.15, -0.04, -1.72]]}, {"site": "O8", "mean": -1.82, "tensor": [[-1.68, -0.53, -0.2], [-0.49, -2.08, -0.17], [-0.12, -0.04, -1.69]]}, {"site": "O9", "mean": -1.91, "tensor": [[-1.6, 0.21, 0.26], [0.17, -1.83, -0.58], [0.23, -0.64, -2.3]]}, {"site": "O10", "mean": -1.92, "tensor": [[-1.57, 0.17, 0.25], [0.15, -1.8, -0.57], [0.26, -0.66, -2.37]]}, {"site": "O11", "mean": -1.92, "tensor": [[-1.58, -0.23, 0.26], [-0.19, -1.82, 0.56], [0.23, 0.65, -2.35]]}, {"site": "O12", "mean": -1.89, "tensor": [[-1.59, -0.21, 0.27], [-0.16, -1.83, 0.57], [0.26, 0.61, -2.27]]}], "infrared_active_frequencies_cm-1": [103, 103, 113, 121, 124, 130, 137, 145, 145, 156, 157, 163, 165, 175, 180, 192, 201, 203, 204, 206, 216, 219, 227, 227, 230, 239, 239, 242, 249, 260, 272, 274, 278, 279, 280, 283, 292, 301, 307, 307, 309, 312, 318, 319, 322, 323, 326, 333, 333, 345, 346, 354, 359, 361, 363, 367, 372, 384, 389, 391, 394, 411, 414, 416, 424, 432, 432, 442, 446, 447, 454, 464, 494, 497, 498, 499, 502, 509, 513, 523, 537, 540, 549, 571, 576, 626, 652, 653, 664, 672, 672, 680, 713, 870, 872, 902, 904, 911, 912, 940, 944, 952, 953, 955, 968, 978, 989, 989, 1010, 1026, 1029, 1034, 1037, 1040, 1048, 1056, 1061], "permittivity_that_each_adds": [0.01, 0.0, 0.0, 0.0, 0.44, 0.6, 0.0, 0.0, 0.0, 0.01, 0.0, 0.02, 0.05, 0.0, 0.01, 0.13, 0.0, 0.0, 0.01, 0.0, 0.01, 0.4, 0.0, 0.08, 0.06, 0.0, 0.01, 0.02, 0.01, 0.2, 0.0, 0.15, 0.06, 0.0, 0.02, 0.03, 0.04, 0.04, 0.35, 0.0, 0.08, 0.01, 0.0, 0.08, 0.01, 0.0, 0.0, 0.0, 0.0, 0.0, 0.01, 0.01, 0.0, 0.0, 0.16, 0.03, 0.02, 0.0, 0.0, 0.0, 0.01, 0.0, 0.06, 0.01, 0.0, 0.0, 0.0, 0.29, 0.0, 0.37, 0.09, 0.25, 0.0, 0.0, 0.14, 0.04, 0.0, 0.0, 0.0, 0.0, 0.0, 0.0, 0.0, 0.0, 0.0, 0.06, 0.0, 0.0, 0.0, 0.0, 0.0, 0.01, 0.0, 0.22, 0.0, 0.0, 0.05, 0.0, 0.01, 0.0, 0.01, 0.02, 0.0, 0.12, 0.07, 0.0, 0.0, 0.0, 0.0, 0.0, 0.01, 0.0, 0.02, 0.09, 0.0, 0.06, 0.01], "other_optical_frequencies_cm-1": [], "highest_polar_longitudinal_frequency_cm-1": 1131}, "structure": {"cell": {"a": 9.764, "b": 8.893, "c": 10.487, "beta": 105.93}, "sites": [["Ca", "2a", 0, 0.0013, 0], ["Ca", "2b", 0, 0.0004, 0.5], ["Ca", "4c", 0.001, 0.4039, 0.7484], ["Mg", "2a", 0, 0.6121, 0], ["Ni", "2b", 0, 0.6123, 0.5], ["Ni", "4c", 0.0001, 0.7937, 0.7501], ["Si", "4c", 0.2133, 0.1093, 0.7604], ["Si", "4c", 0.2129, 0.11, 0.2606], ["Si", "4c", 0.2131, 0.2958, 0.5109], ["Si", "4c", 0.2128, 0.2965, 0.0103], ["O", "4c", 0.1161, 0.616, 0.6965], ["O", "4c", 0.1159, 0.7897, 0.4464], ["O", "4c", 0.1163, 0.7901, 0.9469], ["O", "4c", 0.1159, 0.6149, 0.1962], ["O", "4c", 0.138, 0.4536, 0.9648], ["O", "4c", 0.1397, 0.4539, 0.4654], ["O", "4c", 0.1397, 0.9518, 0.215], ["O", "4c", 0.1394, 0.9516, 0.7145], ["O", "4c", 0.1487, 0.1846, 0.3779], ["O", "4c", 0.1489, 0.1843, 0.8776], ["O", "4c", 0.1489, 0.2211, 0.1277], ["O", "4c", 0.1487, 0.2211, 0.6279]], "relaxed_in": "r²SCAN+U (U = 2.4 eV on Ni)", "starting_structure": "a calculated one from the Materials Project"}, "ground_state": {"method": "r²SCAN+U", "program": "dft", "energy_above_hull_meV_per_atom": 0, "magnetic_order": "antiferromagnetic"}, "notes_on_the_results": {"notes": ["Of the 5.19 that the ions add to the mean permittivity, 0.60 comes from the vibration at 130 cm⁻¹ (kinetic energy 42% Ca and 34% O) and 0.44 from that at 124 cm⁻¹ (34% O, 30% Ca and 25% Ni). The polar vibrations' mean frequency, weighted by what each adds and taken over inverse squares, is 222 cm⁻¹.", "The lowest optical vibration's kinetic energy is 61% Ca, 17% O and 12% Ni, and the highest one's 57% O and 43% Si.", "For comparison, the crystal was relaxed again and calculated wholly in PBEsol, with a U of 6.2 eV on Ni. Its volume there is 0.1% smaller. Its gap on the k-mesh is then 4.46 eV. That gives a mean electronic permittivity of 3.28 and a static one of 8.80, with the lowest vibration at 99 cm⁻¹. That relaxation, and any run in PBEsol with phonons or Berry phases, count in this record's times, but not in its values."]}, "run_times": {"this_property": ["r²SCAN+U finite-difference Γ-point phonons with their ground state (80 atoms, 18 k-points, spin-polarised): 94 min on 16 vCPUs (AMD EPYC).", "r²SCAN+U single point with Berry-phase polarisation (80 atoms, 3×3×3 k-mesh, spin-polarised): 89 s on 4 vCPUs (Intel Xeon 6975P-C).", "r²SCAN+U single point with Berry-phase polarisation, 93 runs (80 atoms, 3×3×3 k-mesh, spin-polarised): 51 s to 5.2 min each on 16 vCPUs, summing to 2.5 h.", "r²SCAN+U single point with Berry-phase polarisation, 27 runs (80 atoms, 3×3×3 k-mesh, spin-polarised): 6 to 7 s each on one H100 GPU, summing to 2.9 min.", "HSE06 single point (80 atoms, 4 k-points, spin-polarised): 73 s on 16 vCPUs (AMD EPYC).", "HSE06 DFPT permittivity and Born charges with their ground state (80 atoms, 4 k-points, further k-points of its own for the field's response, spin-polarised): 10 min on 32 vCPUs (AMD EPYC).", "PBEsol+U single point (80 atoms, 18 k-points, spin-polarised): 23 s on 16 vCPUs (AMD EPYC).", "PBEsol+U single point (80 atoms, 54 k-points, spin-polarised): 3.6 min on 4 vCPUs (AMD EPYC 9R45).", "PBEsol+U relaxation (80 atoms, 18 k-points, spin-polarised, 5 steps): 70 s on 16 vCPUs (AMD EPYC).", "PBEsol+U single point with band energies, 2 runs (80 atoms, 54 k-points, spin-polarised): 2.8 min (bands at 37 k-points) and 3.1 min (bands at 50 k-points) on 16 vCPUs (AMD EPYC).", "PBEsol+U DFPT Γ-point phonons, permittivity and Born charges with their ground state (80 atoms, 18 k-points, further k-points of its own for the field's response, spin-polarised): 40 s on one H100 GPU.", "Together these used 73 vCPU-hours and 3.5 min of an H100."]}}